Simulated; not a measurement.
{"formula": "TaNi3Pt4", "space_group": "I4/mmm", "property": "magnetic moments under pressure", "method": {"name": "r²SCAN, from cells of slightly less and more volume with the shape and atoms relaxed, at 0 K", "program": "dft", "known_error": "In our tests of r²SCAN on three strongly magnetic metals, the net moment's fall with pressure was within 12% of the measured one in two of them, but three times too small in YFe₂, and in 29 crystals whose d ln m/d ln V was 1 or more, another meta-GGA found no magnetic order in half, and typically differed by a factor of two in the rest."}, "notes": ["The values leave out spin–orbit coupling.", "The remaining notes are on the crystal's structure and ground state.", "r²SCAN can give a metal moments that are too large, or that the real one lacks, and can choose the wrong order."], "caution": "The crystal's structure or ground state is in some doubt; see the notes after the results.", "structure": {"cell": {"a": 3.867, "c": 14.806}, "sites": [["Ta", "2a", 0, 0, 0], ["Ni", "2b", 0, 0, 0.5], ["Ni", "4e", 0, 0, 0.2535], ["Pt", "8g", 0, 0.5, 0.1267]], "relaxed_in": "r²SCAN", "starting_structure": "a calculated one from the Alexandria database"}, "values": {"log_moment_slope_with_log_volume": 2.4, "hydrostatic_bulk_modulus_GPa": 237}, "ground_state": {"method": "r²SCAN", "program": "dft", "energy_above_hull_meV_per_atom": 29, "magnetic_order": "antiferromagnetic", "kind_of_order_is_decided_in_this_method": false}, "notes_on_the_results": {"notes": ["With 2% less and more volume (steps of 0.02 in ln V), and the shape and atoms relaxed, in the same magnetic order, the pressure changes by +4.99 and −4.47 GPa, which is a bulk modulus of 237 GPa. Each 1% of volume changes a by 0.32% and c by 0.37%.", "The integral of the spin density's size, which is 0.30 μB per atom, changes by −4.99% when squeezed and by +4.59% when stretched, so d ln m/d ln V is 2.40.", "The remaining notes are on the crystal's structure and ground state.", "The magnetic order is undecided, since the lowest states are too close to rank with confidence.", "In its magnetic order, a distortion strains the crystal by up to 0.3%, which is averaged out in the structure that is given."]}, "run_times": {"this_property": ["r²SCAN relaxation in a fixed cell, 8 runs (16 atoms, 400 k-points, spin-polarised): from 47 s (2 steps) to 70 s (3 steps) on 16 vCPUs (AMD EPYC), summing to 8.0 min."]}}